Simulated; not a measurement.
{"formula": "KAlPH", "space_group": "P6_3mc", "property": "spin–orbit splittings at the band edges", "method": {"name": "r²SCAN with spin–orbit coupling", "program": "dft", "known_error": "In our tests on 11 semiconductors with no atom heavier than tellurium, r²SCAN's split-off energies were typically 5% under the measured ones (in Carrier and Wei, arXiv:cond-mat/0403409), while its gaps are usually too narrow, and its spin splittings have had only one test against measurement (Sakano et al., arXiv:1205.3005)."}, "notes": ["The bands, and so the gap, were made self-consistent with spin–orbit coupling, with no atom moved.", "The remaining notes are on the crystal's structure and ground state.", "The gap in r²SCAN is typically 20 to 30% too narrow, by our tests."], "structure": {"cell": {"a": 3.94, "c": 12.064}, "sites": [["K", "2b", "1/3", "2/3", 0], ["Al", "2a", 0, 0, 0.2409], ["P", "2b", "1/3", "2/3", 0.3012], ["H", "2a", 0, 0, 0.1032]], "relaxed_in": "r²SCAN", "starting_structure": "a guess, made by putting other elements into another crystal's structure, and relaxing or resizing it with learned potentials"}, "values": {"r²SCAN_gap_without_the_coupling_eV": 2.67, "r²SCAN_gap_with_the_coupling_eV": 2.65, "valence_top_at": "Γ", "conduction_bottom_at": "M", "valence_spin_splitting_meV": 0, "valence_spin_splitting_coefficient_α_eV_Å": "under 0.05", "conduction_spin_splitting_meV": 0, "conduction_spin_splitting_coefficient_α_eV_Å": "under 0.05"}, "ground_state": {"method": "r²SCAN", "program": "dft", "energy_above_hull_meV_per_atom": 0, "magnetic_order": "none"}, "notes_on_the_results": {"notes": ["Without the coupling, neither edge is a threefold level that lies clear of the other bands, so no split-off energy is given.", "Spins at the valence edge: the band's two branches lie within 1 meV of each other. Near Γ they have no splitting that is linear in k, or one with a coefficient under 0.05 eV Å.", "Spins at the conduction edge: the band's two branches lie within 1 meV of each other. Near M they have no splitting that is linear in k, or one with a coefficient under 0.05 eV Å. The fit gives about 0.008, which is too small to be resolved here."]}, "run_times": {"this_property": ["r²SCAN+SOC single point with band energies (8 atoms, 72 k-points, with a search for the band edges over many further k-points): 16 s on 16 vCPUs (Intel Xeon)."]}}